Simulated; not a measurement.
{"formula": "Ca2GaGe3", "space_group": "Fmmm", "property": "electric field gradients and quadrupole couplings", "method": {"name": "r²SCAN", "program": "dft", "known_error": "In our tests on 74 crystals, 83 quadrupole couplings of various elements lay typically 10% from the measured ones, and within 25% four times in five, though small ones can be far off."}, "notes": ["The gradients are for atoms at rest. Vzz is the tensor's principal value of largest size. A coupling is the size of eQVzz/h, for the isotope's tabulated quadrupole moment Q (Stone, IAEA, INDC(NDS)-0833, 2021). A site's number counts its element's sites in the structure's order."], "caution": "Some of these results are doubtful; see the notes after them.", "values": {"sites": {"Ca1": {"Vzz_1e21_V_per_m2": 0.96, "asymmetry": 0.96, "isotope": "43Ca", "quadrupole_coupling_size_MHz": 0.948, "highest_NQR_line_MHz": 0.183}, "Ca2": {"Vzz_1e21_V_per_m2": -0.83, "asymmetry": 0.43, "isotope": "43Ca", "quadrupole_coupling_size_MHz": 0.821, "highest_NQR_line_MHz": 0.173}, "Ga": {"Vzz_1e21_V_per_m2": -4.35, "asymmetry": 0.07, "Vzz_axis": "along a", "isotope": "69Ga", "quadrupole_coupling_size_MHz": 18.0, "highest_NQR_line_MHz": 9.01}, "Ge1": {"Vzz_1e21_V_per_m2": -7.18, "asymmetry": 0.88, "isotope": "73Ge", "quadrupole_coupling_size_MHz": 34.0, "highest_NQR_line_MHz": 5.3}, "Ge2": {"Vzz_1e21_V_per_m2": 8.42, "asymmetry": 0.39, "isotope": "73Ge", "quadrupole_coupling_size_MHz": 39.9, "highest_NQR_line_MHz": 6.57}}}, "structure": {"cell": {"a": 8.115, "b": 8.61, "c": 15.727}, "sites": [["Ca", "8f", 0.25, 0.25, 0.25], ["Ca", "8h", 0, 0.2436, 0], ["Ga", "8i", 0, 0, 0.3331], ["Ge", "8i", 0, 0, 0.1747], ["Ge", "16n", 0.2501, 0, 0.083]], "relaxed_in": "r²SCAN", "starting_structure": "a calculated one from the Alexandria database"}, "ground_state": {"method": "r²SCAN", "program": "dft", "energy_above_hull_meV_per_atom": 115, "magnetic_order": "none"}, "notes_on_the_results": {"notes": ["By Löwdin's projections, Ga's p orbital along the axis of Vzz holds 0.77 electrons, and the two across it 0.79 each on average. These counts move charge from anions to cations, so they compare only between sites with like neighbours, and to about 0.03 electron. In our tests an imbalance of under 0.2 electron followed the gradient poorly.", "At Ca1, Ca2, Ge1 and Ge2, a coarser mesh of k-points may change the gradient by up to a quarter, or by 0.04 × 10²¹ V/m² where it is small.", "Where the asymmetry is near 1, Vzz's sign and axis say little."]}, "run_times": {"this_property": ["r²SCAN single point with electric field gradients, 2 runs (12 atoms): 13 s (360 k-points) and 31 s (720 k-points) on 16 vCPUs (Intel Xeon).", "r²SCAN single point (12 atoms, 360 k-points): 28 s on 16 vCPUs (Intel Xeon).", "Together these used 19 vCPU-minutes."]}}